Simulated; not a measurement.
{"stack_from_the_bottom_up": "Cu(111) | Rh2Si(010)", "subject": "The electrical resistance and the adhesion of a clean, sharp join of two conductors, as at the floor of a via in a chip's wiring.", "series": ["Sharp joins with Cu(111) (what changes is the other conductor, and with it the match of the lattices)", "Sharp joins with Rh2Si(010) (what changes is the other conductor, and with it the match of the lattices)"], "method": {"structure": "Plane-wave PAW r²SCAN in our DFT code, at 0 K, with a smooth cutoff centred on 450 eV and no spin–orbit coupling. The slab has 130 atoms and 79 Å², with vacuum beyond it and a dipole correction. Its crystals share one plane lattice, at which each bulk was relaxed along the normal. Each lead's outer planes keep that bulk's spacing, and the upper ones move as one block. The rest was relaxed with 10 k-points in the plane and 0.2 eV of Gaussian smearing, without spin.", "search": "The learned potentials PET-MAD-XS and PET-MAD proposed forms, in 360 relaxations and short anneals. Those varied each crystal's translation and twin, and the number of each lead's atoms at its face (by whole formula units), which come from or go to its bulk. 2 of 2 independent searches ended within 0.01 J/m² of PET-MAD's lowest. r²SCAN relaxed 6 forms, and the lowest that kept both leads' crystals whole is given. The faces, their terminations and orientation, and the repeat were chosen, and not searched. The interfaces were kept sharp, so mixing and reaction weren't tried.", "resistance": "Landauer transmission at zero bias between two semi-infinite perfect crystals, from plane-wave PAW DFT in our DFT code, in r²SCAN, PBEsol and LAK (the meta-GGA of Lebeda, Aschebrock and Kümmel), all on one structure. The junction's potential comes from a slab of 272 atoms, with about 15 Å or more of each crystal, k-points that span 38 Å or more, a Gaussian smearing of 0.1 eV and no search for lower electronic states. Each crystal's potential comes from a bulk run of its own. The plane waves fade out smoothly around 450 eV in r²SCAN, 360 eV in PBEsol and 570 eV in LAK. The conductance per area, G, is averaged over the electrons' energies at 300 K, with the atoms at rest, and is summed over 74 inequivalent k-points in r²SCAN, on a fixed mesh of 12×12. With G₁ and G₂ the perfect crystals' ballistic conductances, the specific resistance is 1/G − (1/G₁ + 1/G₂)/2, a formula that takes the arriving electrons' directions to be randomised. 1 fΩ m² is 10⁻¹⁵ Ω m².", "adhesion": "The work of adhesion parts two materials. A bare lead is left with a perfect, pure face, for which any atoms come from or go to its bulk. Each half keeps the stack's plane lattice, and was shaken and relaxed by r²SCAN, with no search for reconstructions. The energies are single points with 22 k-points and 0.15 eV of smearing, extrapolated to none, each with a search for lower electronic states, which tries other magnetic orders in r²SCAN only. PBEsol and RPBE use r²SCAN's structures, scaled evenly to their own mean volume of the two leads."}, "checks_and_errors": {"resistance": "This method missed its lab check. On sharp joins of 27 pairs of elemental metals, the main method differed from the resistances measured in cold, mostly sputtered multilayers by a factor of 1.8 on average, with 16 too high, and several off by over threefold. A magnet counted by a quarter of the sum of its two spins' resistances. Without the 4 pairs that mix most in those samples the mean factor was 1.6. Where two pairs' measurements differ by over 75%, it ordered them rightly 83% of the time. Through a layer of h-BN it was many orders of magnitude under the one measurement, whose transferred sheet may not have been in clean contact. We found no usable measurement for a conducting liner, a residue or a compound's join. As a second code, SIESTA with TBtrans repeated 88 of our smaller junctions in PBEsol, on the same structures and by the same formula. Of those, 53 had a liner or residue, and 81 were drawn at random. It gave no result on 2 more. It hadn't finished 2 more. Our DFT code's whole resistance differed from SIESTA's by a median 1.9%, and by at most 17%.", "adhesion": "Works of adhesion missed our lab check, on 12 similar pairs, nearly all with Cu. Clean cells at 0 K differed from the measurements, most of which were made hot, by 99% of their size on average (10 too high).", "our_tests_of_these_stacks": "In 12 stacks, longer leads with refined k-points moved the resistance by under 4%, but by 9% through graphene. In eight, denser k-points moved the work by under 1%. Relaxing 4 Å more of each lead moved the work by up to 3%, and the resistance by up to 4% in six joins and by 5, 9 and 21% through three crystalline films. In 12 joins drawn at random, a search of twice the effort from another seed found a form over 0.01 J/m² lower once, by 0.02 J/m². Another orientation can change both values far more. ", "limits": "A real join is often rough, mixed or contaminated. A small repeat has no widely spaced misfit dislocations, and fixes the crystals' orientation and strain."}, "layers_in_r²SCAN": {"lower Cu": {"crystal": "fcc", "surface_cells": 14, "principal_strains_in_the_plane_percent": [2.7, -0.8], "strain_along_the_normal_percent": -0.7}, "upper Rh2Si": {"crystal": "space group Pnma", "axes_of_its_indices_A": [5.5, 3.9, 7.4], "surface_cells": 2, "principal_strains_in_the_plane_percent": [0.8, -2.6], "strain_along_the_normal_percent": 1.1, "least_angle_between_its_closest_rows_and_those_of_the_crystal_below_deg": 0}, "atoms_added_to_the_lower_and_the_upper_lead's_perfect_face": [0, 0]}, "resistance": {"by_method": {"r²SCAN": {"specific_resistance_fOhm_m2": 2.06, "conductance_per_fOhm_m2": 0.2796, "perfect_crystal's_ballistic_conductance_per_fOhm_m2": {"lower Cu": 1.11, "upper Rh2Si": 0.47}, "percent_of_channels_reflected": {"lower Cu": 74.9, "upper Rh2Si": 40.5}, "percent_that_must_reflect_for_want_of_a_channel_at_the_same_wavevector_of_this_cell": {"lower Cu": 58.0, "upper Rh2Si": 1.0}, "change_in_the_resistance_on_every_other_k_point_percent": 3.8}, "PBEsol": {"specific_resistance_fOhm_m2": 2.01, "conductance_per_fOhm_m2": 0.2854, "perfect_crystal's_ballistic_conductance_per_fOhm_m2": {"lower Cu": 1.11, "upper Rh2Si": 0.478}, "percent_of_channels_reflected": {"lower Cu": 74.3, "upper Rh2Si": 40.3}, "percent_that_must_reflect_for_want_of_a_channel_at_the_same_wavevector_of_this_cell": {"lower Cu": 57.0, "upper Rh2Si": 0.0}, "change_in_the_resistance_on_every_other_k_point_percent": 2.6}, "LAK": {"specific_resistance_fOhm_m2": 2.11, "conductance_per_fOhm_m2": 0.2745, "perfect_crystal's_ballistic_conductance_per_fOhm_m2": {"lower Cu": 1.11, "upper Rh2Si": 0.463}, "percent_of_channels_reflected": {"lower Cu": 75.3, "upper Rh2Si": 40.7}, "percent_that_must_reflect_for_want_of_a_channel_at_the_same_wavevector_of_this_cell": {"lower Cu": 59.0, "upper Rh2Si": 1.0}, "change_in_the_resistance_on_every_other_k_point_percent": 2.3}}, "range_across_methods_as_percent_of_their_mean": 5.1, "what_it_adds_to_a_via_of_10_by_10_nm_in_r²SCAN_ohm": 20.6, "specific_resistance_if_the_join_scattered_every_electron_at_random_from_r²SCAN's_leads_fOhm_m2": 1.51}, "adhesion": {"lower Cu | upper Rh2Si": {"work_of_adhesion_J_m2": {"r²SCAN": 2.93, "PBEsol": 3.15, "RPBE": 2.19}, "work_functions_of_the_parted_faces_in_r²SCAN_eV": {"lower half": 4.81, "upper half": 4.85}}}, "other_low_forms": [{"r²SCAN_energy_over_the_given_form_J_m2": 0.018, "r²SCAN_specific_resistance_fOhm_m2": 2.16}], "bonds_and_charges_in_r²SCAN": {"lower Cu | upper Rh2Si": {"spacing_of_the_two_first_layers_A": 2.19, "their_ranges_of_heights_A": [0.41, 0.14], "pairs_of_the_two_materials": {"Cu-Si": {"shortest_A": 2.4, "within_2.92_A": {"per_nm2": 11.4, "mean_A": 2.6}}, "Cu-Rh": {"shortest_A": 2.42, "within_3.29_A": {"per_nm2": 32.9, "mean_A": 2.7}}}, "atoms_at_the_interface": {"lower Cu": {"Cu": {"atoms": 14, "mean_bader_charge_e": 0.03}}, "upper Rh2Si": {"Si": {"atoms": 4, "mean_bader_charge_e": 1.07}, "Rh": {"atoms": 8, "mean_bader_charge_e": -0.61}}}}, "the leads' deeper relaxed planes": {"lower Cu": {"Cu": {"atoms": 28, "mean_bader_charge_e": 0.0}}, "upper Rh2Si": {"Si": {"atoms": 8, "mean_bader_charge_e": 1.09}, "Rh": {"atoms": 16, "mean_bader_charge_e": -0.54}}}, "net_bader_charge_e_per_nm2": {"lower Cu": 0.7, "upper Rh2Si": -0.7}}, "structure": {"about": "The relaxed slab. Its first 28 atoms and its next 24 are perfect crystal, which the lower and the upper lead continue.", "cell_A": [[8.9622, 0.0, 0.0], [2.4252, 8.8102, 0.0], [0.0, 0.0, 32.0]], "atoms_A": [["Cu", 5.949, 5.151, 8.55], ["Cu", 6.002, 7.669, 8.55], ["Cu", 3.629, 1.376, 8.55], ["Cu", 3.682, 3.893, 8.55], ["Cu", 3.735, 6.41, 8.55], ["Cu", 1.362, 0.117, 8.55], ["Cu", 1.415, 2.634, 8.55], ["Cu", 1.468, 5.151, 8.55], ["Cu", 10.483, 7.669, 8.55], ["Cu", 8.11, 1.376, 8.55], ["Cu", 8.163, 3.893, 8.55], ["Cu", 8.216, 6.41, 8.55], ["Cu", 5.843, 0.117, 8.55], ["Cu", 5.896, 2.634, 8.55], ["Cu", 5.195, 6.439, 6.5], ["Cu", 2.823, 0.146, 6.5], ["Cu", 2.876, 2.663, 6.5], ["Cu", 2.929, 5.181, 6.5], ["Cu", 2.981, 7.698, 6.5], ["Cu", 0.609, 1.405, 6.5], ["Cu", 9.624, 3.922, 6.5], ["Cu", 9.677, 6.439, 6.5], ["Cu", 7.304, 0.146, 6.5], ["Cu", 7.357, 2.663, 6.5], ["Cu", 7.41, 5.181, 6.5], ["Cu", 7.462, 7.698, 6.5], ["Cu", 5.09, 1.405, 6.5], ["Cu", 5.143, 3.922, 6.5], ["Si", 8.527, 0.031, 22.829], ["Si", 5.259, 4.436, 22.829], ["Si", 8.534, 3.526, 22.829], ["Si", 5.265, 7.931, 22.829], ["Rh", 9.893, 6.663, 22.829], ["Rh", 4.199, 2.257, 22.829], ["Rh", 7.634, 8.36, 22.829], ["Rh", 1.94, 3.955, 22.829], ["Rh", 6.924, 1.786, 22.829], ["Rh", 3.655, 6.191, 22.829], ["Rh", 1.634, 1.169, 22.829], ["Rh", 7.328, 5.574, 22.829], ["Si", 5.542, 1.544, 24.811], ["Si", 2.273, 5.949, 24.811], ["Si", 7.96, 6.859, 24.811], ["Si", 2.266, 2.454, 24.811], ["Rh", 6.601, 3.722, 24.811], ["Rh", 3.332, 8.127, 24.811], ["Rh", 8.86, 2.025, 24.811], ["Rh", 5.592, 6.43, 24.811], ["Rh", 9.57, 8.599, 24.811], ["Rh", 3.877, 4.194, 24.811], ["Rh", 3.472, 0.406, 24.811], ["Rh", 9.166, 4.811, 24.811], ["Cu", 8.155, 1.189, 14.748], ["Cu", 8.241, 3.743, 14.768], ["Cu", 8.33, 6.315, 14.697], ["Cu", 5.823, 0.059, 14.693], ["Cu", 5.988, 2.557, 14.675], ["Cu", 6.033, 5.057, 14.736], ["Cu", 6.086, 7.579, 14.702], ["Cu", 3.69, 1.384, 14.591], ["Cu", 3.818, 3.795, 14.451], ["Cu", 3.843, 6.321, 14.864], ["Cu", 1.536, 0.108, 14.683], ["Cu", 1.482, 2.579, 14.725], ["Cu", 1.641, 5.033, 14.703], ["Cu", 10.621, 7.538, 14.776], ["Cu", 7.473, 2.549, 12.657], ["Cu", 7.511, 5.074, 12.669], ["Cu", 7.552, 7.592, 12.639], ["Cu", 5.184, 1.325, 12.612], ["Cu", 5.295, 3.826, 12.574], ["Cu", 5.283, 6.333, 12.687], ["Cu", 2.927, 0.047, 12.626], ["Cu", 2.926, 2.574, 12.562], ["Cu", 3.023, 5.129, 12.61], ["Cu", 3.085, 7.609, 12.703], ["Cu", 0.693, 1.319, 12.663], ["Cu", 9.708, 3.843, 12.665], ["Cu", 9.78, 6.35, 12.666], ["Cu", 7.38, 0.031, 12.689], ["Cu", 6.728, 3.858, 10.579], ["Cu", 6.748, 6.371, 10.602], ["Cu", 4.384, 0.08, 10.585], ["Cu", 4.434, 2.601, 10.57], ["Cu", 4.493, 5.122, 10.588], ["Cu", 4.535, 7.626, 10.609], ["Cu", 2.158, 1.328, 10.576], ["Cu", 2.211, 3.875, 10.578], ["Cu", 2.269, 6.394, 10.595], ["Cu", 8.858, 0.084, 10.62], ["Cu", 8.925, 2.605, 10.598], ["Cu", 8.97, 5.127, 10.603], ["Cu", 9.021, 7.638, 10.6], ["Cu", 6.658, 1.338, 10.596], ["Si", 5.634, 1.598, 16.866], ["Si", 2.258, 6.08, 16.898], ["Si", 7.774, 6.93, 16.962], ["Si", 2.391, 2.31, 16.928], ["Rh", 6.581, 3.735, 16.913], ["Rh", 3.294, 8.147, 16.929], ["Rh", 9.009, 2.151, 16.912], ["Rh", 5.51, 6.396, 16.932], ["Rh", 9.501, 8.564, 16.882], ["Rh", 3.72, 4.268, 16.825], ["Rh", 3.631, 0.301, 16.847], ["Rh", 9.135, 5.018, 16.825], ["Si", 8.524, 0.039, 18.855], ["Si", 5.207, 4.452, 18.791], ["Si", 8.498, 3.589, 18.798], ["Si", 5.28, 7.909, 18.873], ["Rh", 9.891, 6.66, 18.91], ["Rh", 4.233, 2.252, 18.778], ["Rh", 7.658, 8.365, 18.945], ["Rh", 1.9, 3.912, 18.833], ["Rh", 6.964, 1.782, 18.871], ["Rh", 3.627, 6.194, 18.903], ["Rh", 1.665, 1.122, 18.89], ["Rh", 7.292, 5.589, 18.901], ["Si", 5.548, 1.551, 20.842], ["Si", 2.264, 5.932, 20.871], ["Si", 7.969, 6.859, 20.88], ["Si", 2.261, 2.459, 20.846], ["Rh", 6.583, 3.712, 20.843], ["Rh", 3.326, 8.12, 20.869], ["Rh", 8.876, 2.032, 20.841], ["Rh", 5.591, 6.441, 20.869], ["Rh", 9.586, 8.611, 20.866], ["Rh", 3.877, 4.175, 20.827], ["Rh", 3.477, 0.421, 20.867], ["Rh", 9.152, 4.792, 20.846]]}, "run_times": ["r²SCAN relaxation of a bulk crystal, in our DFT code (1 atoms): 5 s on 8 vCPUs (AMD EPYC).", "r²SCAN relaxation of a bulk crystal, in our DFT code (12 atoms): 22 s on 16 vCPUs (AMD EPYC).", "r²SCAN relaxation of the bulk crystals on their common plane lattice, in our DFT code (12 atoms): 52 s on 16 vCPUs (AMD EPYC).", "search for the stack's forms with the learned potentials PET-MAD-XS and PET-MAD, 2 runs (130 atoms): 584 to 589 s each on 16 vCPUs (AMD EPYC).", "r²SCAN relaxation of the stack, in our DFT code, 6 runs (127 to 130 atoms): 149 to 345 s each on 16 vCPUs (AMD EPYC, Intel Xeon).", "r²SCAN single point of a strained bulk crystal, in our DFT code (1 atoms): 52 s on 16 vCPUs (AMD EPYC).", "r²SCAN single point, in our DFT code, 2 runs (130 atoms): 973 to 3,205 s each on 32 vCPUs (AMD EPYC, Intel Xeon).", "r²SCAN relaxation of one of the parted halves, in our DFT code, 2 runs (60 to 70 atoms): 60 to 65 s each on 16 vCPUs (AMD EPYC).", "r²SCAN single point, in our DFT code, 2 runs (60 to 70 atoms): 576 to 623 s each on 16 vCPUs (AMD EPYC).", "PBEsol relaxation of a bulk crystal, in our DFT code (1 atoms): 5 s on 8 vCPUs (AMD EPYC).", "PBEsol relaxation of a bulk crystal, in our DFT code (12 atoms): 23 s on 16 vCPUs (AMD EPYC).", "PBEsol single point, in our DFT code, 2 runs (60 to 70 atoms): 631 to 634 s each on 16 vCPUs (Intel Xeon).", "RPBE relaxation of a bulk crystal, in our DFT code (1 atoms): 5 s on 8 vCPUs (AMD EPYC).", "RPBE relaxation of a bulk crystal, in our DFT code (12 atoms): 70 s on 16 vCPUs (Intel Xeon).", "RPBE single point, in our DFT code, 2 runs (60 to 70 atoms): 367 to 714 s each on 16 vCPUs (AMD EPYC 9755, Intel Xeon 6975P-C).", "PBEsol single point, in our DFT code (130 atoms): 417 s on 32 vCPUs (AMD EPYC).", "RPBE single point, in our DFT code (130 atoms): 442 s on 32 vCPUs (AMD EPYC).", "r²SCAN transmission in our DFT code, 2 runs (272 atoms): 2,298 to 3,973 s each on 32 vCPUs (AMD EPYC, Intel Xeon).", "PBEsol transmission in our DFT code (272 atoms): 2,673 s on 32 vCPUs (Intel Xeon).", "LAK transmission in our DFT code, in which at least one calculation stopped for want of memory (272 atoms): 536 s on 32 vCPUs (AMD EPYC).", "LAK transmission in our DFT code (272 atoms): 4,462 s on 32 vCPUs (Intel Xeon)."]}